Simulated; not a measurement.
{"formula": "K3Fe2Cl9", "space_group": "P-3m1", "property": "refractive index and optical absorption", "method": {"name": "r²SCAN+U+rVV10 by independent particles, moved to HSE06's gap, without excitons, local fields, phonons or spin–orbit coupling", "program": "dft", "known_error": "We have no test on magnets, and in our tests on 54 other crystals with direct gaps over 1.2 eV, it missed the refractive index measured below the gap by 3% on average."}, "notes": ["In a magnet one shift for all transitions is crude, and those within an ion's own shell, which colour many such crystals, are missing.", "The onsets share the error of HSE06's gap. In our tests on 44 magnetic insulators of 3d metals, HSE06 missed the measured gap, mostly an edge of absorption, by 0.7 eV on average, and was usually too wide.", "The remaining notes are on the crystal's structure and ground state.", "In our tests on five chlorides and bromides, the gap in r²SCAN with a U was up to 1.5 eV too narrow.", "r²SCAN+U+rVV10 can choose the wrong magnetic order, or give one to a crystal that really has none."], "values": {"refractive_index_at_long_wavelengths": 1.91, "electronic_permittivity": 3.66, "refractive_index_at_589_nm": 2.03, "refractive_index_at_589_nm_by_polarisation": {"across c": 2.04, "along c": 2.01}, "birefringence_at_long_wavelengths": 0.016, "birefringence_at_589_nm": 0.027, "abbe_number": 7.9, "onset_of_direct_absorption_at_1_per_μm_eV": 2.99, "onset_above_band_gap_eV": 0.01, "onset_of_direct_absorption_at_10_per_μm_eV": 3.32, "direct_absorption_at_589_nm_per_μm": 0, "efficiency_of_an_ideal_solar_cell_0.5_μm_thick_by_direct_absorption_percent": 4.7}, "structure": {"cell": {"a": 6.837, "c": 8.457}, "sites": [["K", "1a", 0, 0, 0], ["K", "2d", "1/3", "2/3", 0.344], ["Fe", "2d", "1/3", "2/3", 0.8145], ["Cl", "3e", 0.5, 0, 0], ["Cl", "6i", 0.1689, 0.8311, 0.6748]], "relaxed_in": "r²SCAN+U+rVV10 (U = 2.5 eV on Fe)", "starting_structure": "a calculated one from the Alexandria database"}, "ground_state": {"method": "r²SCAN+U+rVV10", "program": "dft", "energy_above_hull_meV_per_atom": 2, "magnetic_order": "antiferromagnetic"}, "notes_on_the_results": {"notes": ["Every transition is moved up by 0.74 eV, which makes the least direct gap 2.98 eV, as in HSE06. That is also its band gap.", "The transition across r²SCAN+U+rVV10's least direct gap, at A, is weak: its Kane energy 2|p|²/m is 0.09 eV, as a mean over polarisations (0.14 across c and 0.00 along c). That is summed over the 3 transitions within about 0.03 eV of the lowest. The first transition at that point whose mean Kane energy is 1 eV or more lies 2.99 eV higher.", "Some polarisation reaches 1 per μm at 2.98 eV, and at 3.13 eV all of them do, a spread of 0.15 eV. By axis, it is first reached at 2.98 eV across c and 3.13 eV along c.", "Up to 10 eV, the mean ε₂, smoothed by 0.1 eV, has peaks of 5.3 at 3.6 eV and 1.9 at 5.5 eV.", "Sunlight (AM1.5G) offers 2.0 mA/cm² above the band gap of 2.98 eV, of which a film 500 nm thick on a mirror, with no reflection at its front, absorbs 1.9. With only the radiative loss of a perfect absorber with that gap, a film's efficiency would be 4.7%."]}, "run_times": {"this_property": ["HSE06 single point with band energies (14 atoms, 18 k-points, bands at 2 k-points, spin-polarised): 37 s on 16 vCPUs (AMD EPYC).", "r²SCAN+U+rVV10 single point with independent-particle optics (14 atoms, 144 k-points, 134 bands, k·p interpolation between the k-points, spin-polarised): 90 s on 16 vCPUs (Intel Xeon).", "r²SCAN+U+rVV10 single point with independent-particle optics (14 atoms, 144 k-points, 1 k-point for the optics, 35 empty bands, spin-polarised): 69 s on 16 vCPUs (Intel Xeon).", "Together these used 52 vCPU-minutes."]}}